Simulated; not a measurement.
{"formula": "Hf2Ni2Cu", "space_group": "Immm", "property": "Bader charges", "method": {"name": "r²SCAN, with Bader's analysis of the density", "program": "our DFT code", "known_error": "In our tests on over 100 crystals, our DFT code's and VASP's mean charges of an element differed by 0.01 e in the median, and by about 0.3 e at most, in perchlorates, where our DFT code's match a calculation with all the electrons."}, "notes": ["A Bader charge is not an oxidation state: in a salt it's usually smaller, and in an alloy it also counts how the atoms share the space.", "Our own script averages the atoms' charges, and gives any maximum of the density on a bond between two like atoms of a non-metal or metalloid to those atoms.", "Electrons between the atoms, as in an electride, count as an atom's unless the density has a maximum there.", "The values leave out spin–orbit coupling."], "values": {"mean_charges_e": {"Hf": 1.47, "Ni": -1.2, "Cu": -0.53}, "mean_basin_volumes_Å3": {"Hf": 14.5, "Ni": 15.9, "Cu": 14.5}}, "structure": {"cell": {"a": 3.982, "b": 5.076, "c": 7.448}, "sites": [["Hf", "4i", 0, 0, 0.2978], ["Ni", "4g", 0, 0.2693, 0], ["Cu", "2b", 0, 0.5, 0.5]], "relaxed_in": "r²SCAN", "starting_structure": "a calculated one from the Alexandria database"}, "ground_state": {"method": "r²SCAN", "program": "our DFT code", "energy_above_hull_meV_per_atom": 54, "magnetic_order": "none"}, "run_times": {"this_property": ["Our DFT code, r²SCAN single point with Bader charges (5 atoms, 1,200 k-points): 31 s on 4 vCPUs (AMD EPYC)."]}}